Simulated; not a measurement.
{"formula": "Sr2CaN", "space_group": "Immm", "property": "Bader charges", "method": {"name": "r²SCAN+rVV10, with Bader's analysis of the density", "program": "our DFT code", "known_error": "In our tests on over 100 crystals, our DFT code's and VASP's mean charges of an element differed by 0.01 e in the median, and by about 0.3 e at most, in perchlorates, where our DFT code's match a calculation with all the electrons."}, "notes": ["A Bader charge is not an oxidation state: in a salt it's usually smaller, and in an alloy it also counts how the atoms share the space.", "Our own script averages the atoms' charges, and gives any maximum of the density on a bond between two like atoms of a non-metal or metalloid to those atoms.", "Electrons between the atoms, as in an electride, count as an atom's unless the density has a maximum there."], "caution": "The crystal's structure or ground state is in some doubt; see the notes after the results.", "values": {"mean_charges_e": {"Sr": 1.05, "Ca": 0.0, "N": -2.09}, "mean_basin_volumes_Å3": {"Sr": 29.9, "Ca": 45.5, "N": 23.5}}, "structure": {"cell": {"a": 3.92, "b": 4.967, "c": 13.244}, "sites": [["Sr", "4i", 0, 0, 0.3682], ["Ca", "2a", 0, 0, 0], ["N", "2d", 0.5, 0, 0.5]], "relaxed_in": "r²SCAN+rVV10", "starting_structure": "a calculated one from the Alexandria database"}, "ground_state": {"method": "r²SCAN+rVV10", "program": "our DFT code", "energy_above_hull_meV_per_atom": 91, "magnetic_order": "ferromagnetic", "kind_of_order_is_decided_in_this_method": false}, "notes_on_the_results": {"notes": ["The remaining notes are on the crystal's structure and ground state.", "The magnetic order is undecided, since no order with opposed spins was tried. DFT often gives a metal weak moments that the real one lacks, so this one's may not be real."]}, "run_times": {"this_property": ["Our DFT code, r²SCAN+rVV10 single point with Bader charges, 2 runs (4 atoms, 1,875 k-points, spin-polarised): 39 to 72 s each on 16 vCPUs."]}}